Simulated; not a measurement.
{"formula": "La3Pd4Ga2", "space_group": "C2/m", "property": "orbital make-up of the electronic states", "method": {"name": "r²SCAN, with Löwdin's projections of the states", "program": "our DFT code", "known_error": "In our tests on 61 crystals, our DFT code and VASP agreed within 0.05 eV on a centre and 1 point on a share nine times in ten, but another choice of orbitals often changes a share by 10 to 60% of itself, and typically moves a centre by 0.1 eV, or by 0.3 for an early metal's d and 0.7 for a metal's p."}, "notes": ["Our DFT code projects the states on free atoms' orbitals, made orthogonal by Löwdin's method, and our own script averages over energy, so counts and shares are approximate.", "A shell's centre is the mean energy of the middle 80% of its filled states, over all its element's atoms, and its marks are the means around their 10% and 90% points. Its count includes its share of the bonds, so a formally empty shell has one too.", "Energies are from the Fermi level, and states are counted down to −12 eV, or −17 for La 5d, Ga 4s and Ga 4p. A shell may have gaps between its marks, so its centre is a mean and needn't be a level. Weight in a distant band can pull a mark far out, and the centre too.", "Densities of states are of both spins, and are converged to about 5%, except beside narrow peaks and in dips. Those at the Fermi level are averaged over about 0.1 eV, so beside a steep edge they take in its tail.", "The rest of the states lies in shells that aren't named, such as most elements' outer s, or in no orbital, as between the atoms. Most metals' empty p shells aren't projected on, so their neighbours' counts and shares take in part of that weight.", "The d shell of La is wide enough to take in part of the neighbours' states, so its weight in the filled states and at the Fermi level can be too high.", "The f shell of La is empty in the free atom, so its count is mixed in from other states, and its weight in the filled states and at the Fermi level depends much on the projection."], "caution": "The crystal's structure or ground state is in some doubt; see the notes after the results.", "structure": {"cell": {"a": 11.076, "b": 4.417, "c": 8.876, "beta": 112.83}, "sites": [["La", "2a", 0, 0, 0], ["La", "4i", 0.3611, 0, 0.3094], ["Pd", "4i", 0.0979, 0, 0.42], ["Pd", "4i", 0.2861, 0, 0.9282], ["Ga", "4i", 0.3424, 0, 0.673]], "relaxed_in": "r²SCAN", "starting_structure": "a calculated one from the Alexandria database"}, "values": {"filled_shells": {"La 5d": {"electrons_per_atom": 2.0, "centre_eV": -2.3, "lower_mark_eV": -5.2, "upper_mark_eV": -0.2}, "La 4f": {"electrons_per_atom": 0.2, "centre_eV": -2.01, "lower_mark_eV": -4.0, "upper_mark_eV": -0.2}, "Pd 4d": {"electrons_per_atom": 9.2, "centre_eV": -3.21, "lower_mark_eV": -4.1, "upper_mark_eV": -2.2}, "Ga 4s": {"electrons_per_atom": 1.2, "centre_eV": -6.42, "lower_mark_eV": -7.5, "upper_mark_eV": -1.8}, "Ga 4p": {"electrons_per_atom": 2.0, "centre_eV": -2.36, "lower_mark_eV": -4.3, "upper_mark_eV": -0.2}}, "states_at_the_fermi_level_per_eV_per_atom": 0.75, "mean_states_per_eV_per_atom_in_ranges_from_the_fermi_level": {"−1.5 to 0 eV": 0.49, "−0.3 to 0 eV": 0.75, "0 to 0.3 eV": 0.64, "0 to 1.5 eV": 0.75}, "shares_at_the_fermi_level_percent": {"La 5d": 42, "Ga 4p": 27, "Pd 4d": 12, "La 4f": 5, "Ga 4s": 1, "the rest": 13}, "states_at_the_fermi_level_per_eV_per_atom_of_its_element": {"La 5d": 0.94, "La 4f": 0.11, "Pd 4d": 0.19, "Ga 4s": 0.047, "Ga 4p": 0.89}}, "ground_state": {"method": "r²SCAN", "program": "our DFT code", "energy_above_hull_meV_per_atom": 20, "magnetic_order": "none"}, "notes_on_the_results": {"notes": ["Within 1.5 eV of the Fermi level the density of states, per eV and atom and averaged over about 0.1 eV, is highest (1.01) at +1.40 eV. Within 1.5 eV of the Fermi level it is lowest (0.33) at −1.35 eV.", "The remaining notes are on the crystal's structure and ground state.", "Learned potentials relaxed some other structures of this formula and put them higher, and DFT didn't calculate them, so one may still be lower."]}, "run_times": {"this_property": ["Our DFT code, r²SCAN single point with density of states (9 atoms, 9×9×9 k-mesh, 17×17×17 k-mesh for the density of states): 1.8 min on 16 vCPUs (AMD EPYC)."]}}